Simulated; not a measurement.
{"formula": "CaCoGa5", "space_group": "P4/mmm", "property": "relaxed structure and formation energy", "method": {"name": "r²SCAN", "program": "dft", "known_error": "On alloys and other crystals with few anions or none in our tests, it missed measured formation enthalpies by 0.05 eV per atom and volumes by 1.5% on average. Its competing phases and elements may have used any of our builds. Put on one zero, their energies agreed within 0.13 meV per atom in nine of ten, but about one magnetic run in fifty ended in another state."}, "notes": ["A learned potential took the relaxation's first steps, and DFT finished it. No distortion of lower symmetry was looked for, except any that an order of spins or orbitals brings, so the crystal may be unstable against one.", "The hull is built from a list of measured and predicted phases of these elements, in the same method. Most of those were relaxed by a learned potential and then loosely by DFT, which in a few left the potential's cell as it was.", "In our tests the cohesive energies of 22 transition metals missed by 0.4 eV per atom on average, and a compound carries its elements' errors in proportion.", "The states at the Fermi level are averaged over about 0.1 eV.", "A label such as Ga1 counts that element's sites, in the structure's order.", "The formation energy is relative to fcc Ca, ferromagnetic fcc Co (lower in r²SCAN than its usual form) and α-Ga.", "Our list of phases has no other structure of this formula, so none was compared.", "r²SCAN puts the magnetic metals Cr, Fe and Co too low in energy beside many of their compounds, so one that has been made can seem unstable, most of all where that element is among its competing phases. In our tests, the formation energies of CoSb, Co₂P, Zr₂Co, HfCo₂, FeGe, FeSi and Cr₃Si lay about 0.1 to 0.2 eV per atom above measured ones, but those of Pt's alloys with Cr or Fe (CrPt₃, FePt, FePt₃ and Fe₃Pt) lay about as far below."], "structure": {"cell": {"a": 4.2, "c": 6.779}, "sites": [["Ca", "1a", 0, 0, 0], ["Co", "1b", 0, 0, 0.5], ["Ga", "1c", 0.5, 0.5, 0], ["Ga", "4i", 0, 0.5, 0.3113]], "relaxed_in": "r²SCAN", "before_relaxation": {"source": "a calculated one from the Alexandria database", "space_group": "P4/mmm", "cell": {"a": 4.236, "c": 6.901}, "sites": [["Ca", "1a", 0, 0, 0], ["Co", "1b", 0, 0, 0.5], ["Ga", "1c", 0.5, 0.5, 0], ["Ga", "4i", 0, 0.5, 0.3114]]}}, "values": {"formation_energy_eV_per_atom": -0.296, "energy_above_hull_meV_per_atom": 71, "cohesive_energy_eV_per_atom": 3.3, "band_gap_eV": 0.0, "states_at_fermi_level_per_eV_per_atom": 0.36, "unenhanced_sommerfeld_coefficient_mJ_per_K2_per_mol_of_atoms": 0.84, "density_g_per_cm3": 6.22, "volume_Å3_per_atom": 17.08, "magnetic_order": "none", "dimensions_of_bonding": 3, "is_polar": false, "nearest_neighbours_Å": {"Co–Ga": 2.46, "Ca–Ga": 2.97}, "neighbours": {"Ca": "12 Ga (4 at 2.97 and 8 at 2.98 Å)", "Co": "8 Ga at 2.46 Å [cube]", "Ga1": "4 Ca at 2.97 Å and 8 Ga at 2.98 Å [cuboctahedron]", "Ga2": "2 Co at 2.46 Å, 7 Ga (1 at 2.56, 4 at 2.97 and 2 at 2.98 Å) and 2 Ca at 2.98 Å"}, "shortest_distances_of_other_pairs_Å": {"Ca–Co": 3.39}, "lowest_mixture_of_other_formulas": [{"formula": "CoGa2", "space_group": "P4/mmm", "share_of_atoms": 0.429, "formation_energy_eV_per_atom": -0.204, "structure_is_by_analogy": true}, {"formula": "CaGa4", "space_group": "I4/mmm", "share_of_atoms": 0.357, "formation_energy_eV_per_atom": -0.422, "structure_is_from": "the Materials Project"}, {"formula": "CaGa2", "space_group": "P6_3/mmc", "share_of_atoms": 0.214, "formation_energy_eV_per_atom": -0.601, "structure_is_from": "the Materials Project"}], "energy_above_that_mixture_meV_per_atom": 71}, "notes_on_the_results": {"notes": ["No lower state came from starting with parallel or opposed spins."]}, "run_times": {"relaxation_and_ground_state": ["The learned potential PET-OMat, first guess at the structure, which DFT may not use (7 atoms): 10 s on 4 vCPUs (AMD EPYC).", "r²SCAN single point, 10 runs: from 5 s (7 atoms, 294 k-points, light settings) to 21 s (14 atoms, 144 k-points, spin-polarised, light settings) on 4 vCPUs (AMD EPYC), summing to 2.0 min.", "r²SCAN relaxation (7 atoms, 294 k-points, 5 steps): 17 s on 4 vCPUs (AMD EPYC).", "r²SCAN relaxation (7 atoms, 720 k-points, 4 steps): 8 s on 16 vCPUs (AMD EPYC).", "r²SCAN single point with band energies (7 atoms, 384 k-points, bands at 186 k-points): 15 s on 4 vCPUs (AMD EPYC).", "Together these used 13 vCPU-minutes."]}}